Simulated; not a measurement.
{"formula": "FeRh4Ga3", "space_group": "P4/mmm", "property": "relaxed structure and formation energy", "method": {"name": "r²SCAN", "program": "dft", "known_error": "On magnetic metals in our tests, it missed measured formation enthalpies by 0.08 eV per atom and volumes by 2% on average. Its competing phases and elements may have used any of our builds. Put on one zero, their energies agreed within 0.13 meV per atom in nine of ten, but about one magnetic run in fifty ended in another state."}, "notes": ["A learned potential took the relaxation's first steps, and DFT finished it. No distortion of lower symmetry was looked for, except any that an order of spins or orbitals brings, so the crystal may be unstable against one.", "The hull is built from a list of measured and predicted phases of these elements, in the same method. Most of those were relaxed by a learned potential and then loosely by DFT, which in a few left the potential's cell as it was.", "In our tests the cohesive energies of 22 transition metals missed by 0.4 eV per atom on average, and a compound carries its elements' errors in proportion.", "The states at the Fermi level are averaged over about 0.1 eV.", "A label such as Ga1 counts that element's sites, in the structure's order.", "The formation energy is relative to ferromagnetic bcc Fe, fcc Rh and α-Ga.", "Our list of phases has no other structure of this formula, so none was compared.", "r²SCAN puts the magnetic metals Cr, Fe and Co too low in energy beside many of their compounds, so one that has been made can seem unstable, most of all where that element is among its competing phases. In our tests, the formation energies of CoSb, Co₂P, Zr₂Co, HfCo₂, FeGe, FeSi and Cr₃Si lay about 0.1 to 0.2 eV per atom above measured ones, but those of Pt's alloys with Cr or Fe (CrPt₃, FePt, FePt₃ and Fe₃Pt) lay about as far below.", "r²SCAN can give a metal moments that are too large, or that the real one lacks, and can choose the wrong order."], "values": {"formation_energy_eV_per_atom": -0.642, "energy_above_hull_meV_per_atom": 0, "cohesive_energy_eV_per_atom": 5.01, "band_gap_eV": 0.0, "states_at_fermi_level_per_eV_per_atom": 0.28, "unenhanced_sommerfeld_coefficient_mJ_per_K2_per_mol_of_atoms": 0.65, "density_g_per_cm3": 10.44, "volume_Å3_per_atom": 13.45, "magnetic_order": "antiferromagnetic", "kind_of_order_is_decided_in_this_method": true, "net_moment_μB_per_formula_unit": 0.0, "dimensions_of_bonding": 3, "is_polar": false, "nearest_neighbours_Å": {"Rh–Ga": 2.59, "Fe–Rh": 2.6}, "neighbours": {"Fe": "8 Rh at 2.60 Å and 6 Ga (2 at 2.99 and 4 at 3.00 Å)", "Rh": "6 Ga (4 at 2.59 and 2 at 2.60 Å), 2 Fe at 2.60 Å and 6 Rh (1 at 2.98 and 5 at 3.00 Å)", "Ga1": "8 Rh at 2.59 Å, 2 Fe at 2.99 Å and 4 Ga at 3.00 Å", "Ga2": "8 Rh at 2.60 Å, 2 Ga at 2.99 Å and 4 Fe at 3.00 Å", "Ga3": "8 Rh at 2.59 Å and 6 Ga (2 at 2.99 and 4 at 3.00 Å)"}, "lowest_mixture_of_other_formulas": [{"formula": "FeRh3Ga2", "space_group": "P-3m1", "share_of_atoms": 0.75, "formation_energy_eV_per_atom": -0.61, "structure_is_by_analogy": true}, {"formula": "RhGa", "space_group": "Pm-3m", "share_of_atoms": 0.25, "formation_energy_eV_per_atom": -0.727, "structure_is_from": "the Materials Project"}], "energy_above_that_mixture_meV_per_atom": -3}, "structure": {"cell": {"a": 4.24, "c": 5.987}, "sites": [["Fe", "1a", 0, 0, 0], ["Rh", "4i", 0, 0.5, 0.2509], ["Ga", "1b", 0, 0, 0.5], ["Ga", "1c", 0.5, 0.5, 0], ["Ga", "1d", 0.5, 0.5, 0.5]], "relaxed_in": "r²SCAN", "before_relaxation": {"source": "a calculated one from the Alexandria database", "space_group": "P4/mmm", "cell": {"a": 4.287, "c": 6.028}, "sites": [["Fe", "1a", 0, 0, 0], ["Rh", "4i", 0, 0.5, 0.2513], ["Ga", "1b", 0, 0, 0.5], ["Ga", "1c", 0.5, 0.5, 0], ["Ga", "1d", 0.5, 0.5, 0.5]]}}, "notes_on_the_results": {"notes": ["The relaxed crystal is itself among the listed phases, one from Alexandria.", "Its electrons could fill whole bands, but these overlap the next by at least 0.75 eV."]}, "run_times": {"relaxation_and_ground_state": ["The learned potential PET-OMat, first guess at the structure, which DFT may not use (8 atoms): 10 s on 4 vCPUs (AMD EPYC).", "r²SCAN single point, 2 runs (8 atoms, spin-polarised): 8 s (96 k-points) and 15 s (768 k-points) on 4 vCPUs (Intel Xeon 6975P-C).", "r²SCAN relaxation (8 atoms, 360 k-points, spin-polarised, 5 steps): 35 s on 4 vCPUs (Intel Xeon Platinum 8259CL).", "r²SCAN single point, 8 runs (light settings): from 8 s (8 atoms, 392 k-points) to 32 s (16 atoms, 200 k-points, spin-polarised) on 4 vCPUs (AMD EPYC), summing to 2.4 min.", "r²SCAN single point, 5 runs (spin-polarised): from 13 s (16 atoms, 256 k-points, light settings) to 46 s (32 atoms, 128 k-points, light settings) on 16 vCPUs (AMD EPYC), summing to 1.7 min.", "r²SCAN relaxation (16 atoms, 196 k-points, spin-polarised, 4 steps): 12 s on 16 vCPUs (AMD EPYC).", "r²SCAN single point with band energies, 4 runs (16 atoms, 384 k-points, spin-polarised): from 16 s (bands at 15 k-points) to 54 s (bands at 335 k-points) on 16 vCPUs (AMD EPYC), summing to 1.9 min.", "Together these used 75 vCPU-minutes."]}}